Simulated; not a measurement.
{"formula": "Cs2TlSbCl6", "space_group": "Fm-3m", "property": "effective masses", "method": {"name": "r²SCAN+rVV10 without spin–orbit coupling or phonons, as the bare bands' conductivity masses, averaged over each edge's carriers at 300 K", "program": "The DFT code and BoltzTraP2 26.3.1", "known_error": "Without spin–orbit coupling, masses in compounds of Tl, Pb, Bi, Po or At can be far off, and in our tests on two lead chalcogenides were about four times the measured ones or more."}, "notes": ["The distance to the next band is the least at one k-point, among the states within 0.1 eV of the edge.", "Spin–orbit coupling on its heavy atoms can change the masses markedly.", "The remaining notes are on the crystal's structure and ground state.", "Without spin–orbit coupling, the gap in r²SCAN+rVV10 of a halide of Tl or Pb is typically about 10% too narrow.", "With spin–orbit coupling a gap in r²SCAN+rVV10 is usually too narrow, so it needn't be nearer the real one than the gap without."], "values": {"electron_mass_mₑ": 0.36, "electron_density_of_states_mass_mₑ": 1.1, "effective_density_of_conduction_states_at_300_K_per_cm3": 2.8e+19, "conduction_bottom_at": "Γ", "distance_to_the_next_conduction_band_eV": 0.0, "hole_mass_mₑ": 0.16, "hole_density_of_states_mass_mₑ": 0.16, "effective_density_of_valence_states_at_300_K_per_cm3": 1.6e+18, "valence_top_at": "Γ", "distance_to_the_next_valence_band_eV": 2.9}, "structure": {"cell": {"a": 11.193}, "sites": [["Cs", "8c", 0.25, 0.25, 0.25], ["Tl", "4a", 0, 0, 0], ["Sb", "4b", 0.5, 0.5, 0.5], ["Cl", "24e", 0.2647, 0, 0]], "relaxed_in": "r²SCAN+rVV10", "starting_structure": "a calculated one from the Open Quantum Materials Database"}, "ground_state": {"method": "r²SCAN+rVV10", "program": "dft", "energy_above_hull_meV_per_atom": 35, "magnetic_order": "none"}, "notes_on_the_results": {"notes": ["Three bands meet at the conduction bottom, to within 5 meV.", "The remaining notes are on the crystal's structure and ground state.", "Another structure of this formula, one from Alexandria in space group P2_1/c, lies 13 meV per atom below the crystal."]}, "run_times": {"this_property": ["r²SCAN+rVV10 single point with band energies (10 atoms, 3×3×3 k-mesh, bands at 16 k-points): 10 s on 4 vCPUs (Intel Xeon).", "r²SCAN+rVV10 single point with band energies, 5 runs (10 atoms, 3×3×3 k-mesh): from 8 s (bands at 134 k-points) to 21 s (bands at 196 k-points) on 16 vCPUs (Intel Xeon), summing to 67 s.", "BoltzTraP2, band interpolation and Boltzmann transport (10 atoms, 4 bands, 389 irreducible k-points): 8 s on 4 vCPUs (AMD EPYC).", "Together these used 19 vCPU-minutes."]}}